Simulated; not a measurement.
{"formula": "Pd2Ag3Au", "space_group": "Cmmm", "property": "plasma frequency and Fermi velocity", "method": {"name": "r²SCAN", "program": "The DFT code and BoltzTraP2 26.3.1", "known_error": "In our tests on 28 metals, its plasma frequencies missed the measured ones by 13% in the median and were mostly too high, most of all in the magnets Fe and FeSn, at 1.7 and 2.6 times the measured."}, "notes": ["BoltzTraP2 interpolated the bands from 2299 irreducible k-points. The sums over the Fermi surface are at 300 K, without spin–orbit coupling. The plasma frequency is Drude's, unscreened. All electrons are taken to have one mean free path λ, which isn't calculated. Correlations that make electrons heavier are left out."], "values": {"plasma_frequency_eV": 6.15, "rms_fermi_velocity_1e5_m_per_s": 8.98, "resistivity_times_mean_free_path_1e-16_ohm_m2": 12.4, "lowest_plasma_frequency_eV": 5.41, "highest_plasma_frequency_eV": 6.65, "resistivity_times_mean_free_path_along_best_axis_1e-16_ohm_m2": 11.1, "resistivity_times_mean_free_path_along_worst_axis_1e-16_ohm_m2": 15.1}, "structure": {"cell": {"a": 4.068, "b": 12.143, "c": 3.993}, "sites": [["Pd", "4i", 0, 0.3331, 0], ["Ag", "2c", 0.5, 0, 0.5], ["Ag", "4j", 0, 0.169, 0.5], ["Au", "2a", 0, 0, 0]], "relaxed_in": "r²SCAN", "starting_structure": "a calculated one from the Alexandria database"}, "ground_state": {"method": "r²SCAN", "program": "dft", "energy_above_hull_meV_per_atom": 5, "magnetic_order": "none"}, "notes_on_the_results": {"notes": ["The plasma frequency is 6.65 eV along a, 6.34 along b and 5.41 along c, with a root mean square of 6.15. On their own k-mesh, these sums have 0.30 states per eV and atom at the Fermi level.", "The resistivity times λ is 11.1 × 10⁻¹⁶ Ω m² along a, 11.6 along b and 15.1 along c, with a harmonic mean of 12.4."]}, "run_times": {"this_property": ["r²SCAN single point with band energies (6 atoms, 480 k-points, bands at 136 k-points): 18 s on 4 vCPUs (AMD EPYC).", "r²SCAN single point with band energies, 7 runs (6 atoms, 480 k-points): from 9 s (bands at 342 k-points) to 14 s (bands at 1,149 k-points) on 16 vCPUs (AMD EPYC), summing to 82 s.", "BoltzTraP2, band interpolation and Boltzmann transport, 4 runs (6 atoms, 4 bands): from 8 s (136 irreducible k-points) to 35 s (2,299 irreducible k-points) on 4 vCPUs (AMD EPYC), summing to 62 s.", "Together these used 27 vCPU-minutes."]}}